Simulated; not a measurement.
{"formula": "NiSbTe", "space_group": "P2_1/c", "property": "plasma frequency and Fermi velocity", "method": {"name": "r²SCAN", "program": "The DFT code and BoltzTraP2 26.3.1", "known_error": "In our tests on 28 metals, its plasma frequencies missed the measured ones by 13% in the median and were mostly too high, most of all in the magnets Fe and FeSn, at 1.7 and 2.6 times the measured."}, "notes": ["BoltzTraP2 interpolated the bands from 1628 irreducible k-points. The sums over the Fermi surface are at 300 K, without spin–orbit coupling. The plasma frequency is Drude's, unscreened. All electrons are taken to have one mean free path λ, which isn't calculated. Correlations that make electrons heavier are left out."], "values": {"plasma_frequency_eV": 3.9, "rms_fermi_velocity_1e5_m_per_s": 4.8, "resistivity_times_mean_free_path_1e-16_ohm_m2": 16.5, "lowest_plasma_frequency_eV": 3.43, "highest_plasma_frequency_eV": 4.24, "resistivity_times_mean_free_path_along_best_axis_1e-16_ohm_m2": 14.2, "resistivity_times_mean_free_path_along_worst_axis_1e-16_ohm_m2": 20.9}, "structure": {"cell": {"a": 6.615, "b": 6.316, "c": 6.609, "beta": 106.72}, "sites": [["Ni", "4e", 0.2501, 0.0022, 0.2472], ["Sb", "4e", 0.3664, 0.1383, 0.6345], ["Te", "4e", 0.1434, 0.6354, 0.357]], "relaxed_in": "r²SCAN", "starting_structure": "a calculated one from the Alexandria database"}, "ground_state": {"method": "r²SCAN", "program": "dft", "energy_above_hull_meV_per_atom": 26, "magnetic_order": "none"}, "notes_on_the_results": {"notes": ["The plasma frequency is 4.24 eV along b, 3.98 at 5° from [10−1] and 3.43 at 5° from [101], with a root mean square of 3.90. On their own k-mesh, these sums have 0.56 states per eV and atom at the Fermi level.", "The resistivity times λ is 14.2 × 10⁻¹⁶ Ω m² along b, 15.7 at 5° from [10−1] and 20.9 at 5° from [101], with a harmonic mean of 16.5."]}, "run_times": {"this_property": ["r²SCAN single point with band energies, 8 runs (12 atoms, 160 k-points): from 8 s (bands at 90 k-points) to 70 s (bands at 814 k-points) on 16 vCPUs, summing to 4.4 min.", "BoltzTraP2, band interpolation and Boltzmann transport, 4 runs (12 atoms): from 4 s (5 bands, 90 irreducible k-points) to 14 s (6 bands, 1,628 irreducible k-points) on 4 vCPUs (AMD EPYC), summing to 28 s.", "Together these used 72 vCPU-minutes."]}}